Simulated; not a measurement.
{"formula": "Hf2NiZn", "space_group": "P4/mmm", "property": "plasma frequency and Fermi velocity", "method": {"name": "r²SCAN", "program": "The DFT code and BoltzTraP2 26.3.1", "known_error": "In our tests on 28 metals, its plasma frequencies missed the measured ones by 13% in the median and were mostly too high, most of all in the magnets Fe and FeSn, at 1.7 and 2.6 times the measured."}, "notes": ["BoltzTraP2 interpolated the bands from 924 irreducible k-points. The sums over the Fermi surface are at 300 K, without spin–orbit coupling. The plasma frequency is Drude's, unscreened. All electrons are taken to have one mean free path λ, which isn't calculated. Correlations that make electrons heavier are left out.", "These are the figures of the magnetic order that is given, and can change much with that order."], "caution": "The crystal's structure or ground state is in some doubt; see the notes after the results.", "values": {"plasma_frequency_eV": 3.35, "rms_fermi_velocity_1e5_m_per_s": 3.24, "resistivity_times_mean_free_path_1e-16_ohm_m2": 15.6, "lowest_plasma_frequency_eV": 2.41, "highest_plasma_frequency_eV": 3.73, "resistivity_times_mean_free_path_along_best_axis_1e-16_ohm_m2": 12.5, "resistivity_times_mean_free_path_along_worst_axis_1e-16_ohm_m2": 31.0}, "structure": {"cell": {"a": 3.228, "c": 6.432}, "sites": [["Hf", "2g", 0, 0, 0.2387], ["Ni", "1c", 0.5, 0.5, 0], ["Zn", "1d", 0.5, 0.5, 0.5]], "relaxed_in": "r²SCAN", "starting_structure": "a calculated one from the Alexandria database"}, "ground_state": {"method": "r²SCAN", "program": "dft", "energy_above_hull_meV_per_atom": 90, "magnetic_order": "antiferromagnetic"}, "notes_on_the_results": {"notes": ["The plasma frequency is 3.73 eV in the ab plane and 2.41 along c, with a root mean square of 3.35. On their own k-mesh, these sums have 0.68 states per eV and atom at the Fermi level.", "The resistivity times λ is 12.5 × 10⁻¹⁶ Ω m² in the ab plane and 31.0 along c, with a harmonic mean of 15.6.", "The remaining notes are on the crystal's structure and ground state.", "DFT often gives a metal weak moments that the real one lacks, so this one's may not be real."]}, "run_times": {"this_property": ["r²SCAN single point with band energies, 8 runs (8 atoms, 1,734 k-points, spin-polarised): from 23 s (bands at 72 k-points) to 41 s (bands at 320 k-points) on 16 vCPUs, summing to 4.5 min.", "BoltzTraP2, band interpolation and Boltzmann transport, 4 runs (8 atoms, 14 bands): from 5 s (72 irreducible k-points) to 11 s (924 irreducible k-points) on 4 vCPUs (Intel Xeon), summing to 28 s.", "Together these used 75 vCPU-minutes."]}}